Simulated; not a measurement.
{"formula": "ErPO4", "space_group": "I4_1/amd", "property": "relaxed structure and ground state", "method": {"name": "vdW-DF2", "program": "VASP 6.6.1", "in_general": "The crystal is relaxed with density functional theory in VASP, a plane-wave PAW code, using vdW-DF2, a nonlocal van der Waals functional, with spin. DFT starts from a learned potential's guess (PET-MAD or PET-OMat) where that lies near the starting structure, and from the starting structure too where the guess goes far. A few collinear magnetic orders are tried wherever a moment survives, and the relaxation keeps the starting symmetry unless such an order lowers it. All this is at 0 K, for perfectly ordered crystals, without zero-point energy, spin–orbit coupling or a Hubbard U. VASP gives the energies, forces and stresses, and our own optimiser moves the atoms and the cell, with the stress corrected for the finite cutoff.", "caveats": ["Holding 4f in the core can leave false steps in formation energy against La and Lu, which keep it in the valence. We haven't measured them in vdW-DF2. A frozen 4f shell overstates the lanthanides' contraction. In our r²SCAN tests against measured cells, insulators' volumes were typically 2% too large with Pr or Nd and 1 to 2% too small with Dy to Tm, against 0.5% too large with Y, La or Lu.", "Our PAW files hold the 4f electrons of Er in the core, as those of a trivalent ion, so its 4f moments and levels are left out unless a method treats that shell by name."]}, "notes": ["Er is calculated as trivalent, with its 4f electrons held in the core, so their moment and levels are left out.", "Holding 4f in the core can leave false steps in formation energy against La and Lu, which keep it in the valence. We haven't measured them in vdW-DF2. A frozen 4f shell overstates the lanthanides' contraction. In our r²SCAN tests against measured cells, insulators' volumes were typically 2% too large with Pr or Nd and 1 to 2% too small with Dy to Tm, against 0.5% too large with Y, La or Lu."], "values": {"volume_Å3_per_atom": 12.39, "density_g_per_cm3": 5.86, "formation_energy_eV_per_atom": -3.193, "band_gap_eV": 5.62, "least_direct_gap_eV": 5.62, "magnetic_order_without_4f_moments": "none"}, "structure": {"origin_choice": 2, "cell": {"a": 6.965, "c": 6.131}, "sites": [["Er", "4a", 0, 0.75, 0.125], ["P", "4b", 0, 0.25, 0.375], ["O", "16h", 0, 0.075, 0.2146]], "relaxed_in": "vdW-DF2", "starting_structure": "a measured one from the Crystallography Open Database", "before_relaxation": {"space_group": "I4_1/amd", "origin_choice": 2, "cell": {"a": 6.851, "c": 5.997}, "sites": [["Er", "4a", 0, 0.75, 0.125], ["P", "4b", 0, 0.25, 0.375], ["O", "16h", 0, 0.0743, 0.216]]}}, "measured": ["Measured at an unlisted temperature: a = 6.851 Å and c = 5.997 Å (Ni et al., American Mineralogist 80, 21, 1995; COD 9001658). The relaxed volume is 5.7% larger. In the measured cell, the relaxed fractional coordinates put every atom within 0.01 Å of its measured place."], "notes_on_the_results": {"notes": ["Relaxed ErPO₄: space group I4_1/amd, 12 atoms in the primitive cell, 12.39 Å³ per atom, 5.86 g/cm³", "Neighbours: Er has 8 O (4 at 2.33 and 4 at 2.41 Å) [distorted ErO₈ triangular dodecahedron]. P has 4 O at 1.57 Å. O has 1 P at 1.57 Å and 2 Er at 2.33 and 2.41 Å. The shortest Er–Er distance is 3.80 Å.", "Formation energy: −3.193 eV per atom, from hcp Er (space group P6_3/mmc), black P (space group Cmce; measured enthalpies usually start from red P or else from white P, which lies higher) and O₂ molecules.", "Magnetism: no moments survive from a start with parallel spins. Er's 4f moment is left out, since its 4f electrons are held in the core.", "Band gap (vdW-DF2): 5.62 eV, direct, at Γ."]}, "run_times": {"this_calculation": ["VASP, vdW-DF2 single point, 2 runs (12 atoms): 35 s (5×5×5 k-mesh) and 43 s (32 k-points, spin-polarised, light settings) on 16 vCPUs (AMD EPYC).", "The learned potential PET-OMat, finite-difference Hessian to precondition DFT's relaxation (12 atoms): 8 s on 4 vCPUs (AMD EPYC).", "VASP, vdW-DF2 relaxation (12 atoms, 32 k-points, 4 steps): 76 s on 16 vCPUs (AMD EPYC).", "VASP, vdW-DF2 single point with band energies (12 atoms, 4×4×4 k-mesh, bands at 78 k-points): 89 s on 16 vCPUs (Intel Xeon).", "Together these used 65 vCPU-minutes."]}}